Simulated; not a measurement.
{"material": "monolayer WS₂ on Hf(0001)", "family": "contacts to monolayer semiconductors", "design": {"channel": "WS2", "contact": "Hf", "face": null}, "system": "monolayer WS₂ on Hf(0001)", "channel": "WS₂", "contact": "Hf", "contact_structure": "hcp", "contact_face": "(0001)", "method": "One unstrained sheet on a slab of the contact, relaxed in r²SCAN+rVV10 by our DFT code, with 0.1 eV of Gaussian smearing, from a structure that the learned potential PET-MAD had chosen and relaxed. The free sheet's HSE06 band edges, with spin–orbit shifts from r²SCAN in VASP, are placed by the electrostatic potential at the sheet's innermost atoms. The values are the cells' weighted mean.", "check_against_measurements": {"summary": "Against published spectra of 18 monolayers on clean conductors (such as those of Bruix et al.), hole barriers were 0.20 eV off (root mean square, and 0.64 at worst), and the change from one channel to another 0.13 eV off, while three monolayer transistors' electron barriers (Xing et al. and Liu et al.) were 0.16 to 0.63 eV under the calculated ones. The change from one contact to another is much less sure: in those spectra it was 0.23 eV off, no better than predicting no change (0.20), and in devices, mostly of thicker flakes that were calculated as one sheet, it was 0.34 eV off against 0.42, a gain that rests on one laboratory's series, with only 5 of 14 large calculated changes measured at half their size or more. One more measured contact gave no result, as its relaxation didn't settle. A later comparison, with one spectrum each of MoSSe, WSSe, PtTe₂, phosphorene, arsenene and PbI₂ (such as that of Sakano et al.), was worse: their hole barriers were 0.38 eV off (0.73 for phosphorene), and a change of channel 0.41 eV, against 0.73 for predicting none. Beyond those, only the dichalcogenides of Mo and W, PtSe₂, InSe and GaSe were compared. The other properties, the metallic compounds and most of the other contacts weren't.", "properties": {"electron barrier": {"bar": "missed, with an error of 0.23 eV in a change of contact in spectra, against 0.20 for predicting no change, though it met the bar in devices and, over all the spectra, for a change of channel", "least_change_taken_as_resolved": "0.45 eV"}, "hole barrier": {"bar": "missed, with an error of 0.23 eV in a change of contact in spectra, against 0.20 for predicting no change, though it met the bar in devices and, over all the spectra, for a change of channel", "least_change_taken_as_resolved": "0.45 eV"}}, "failed": {"a barrier's change between two contacts, against spectra": "an error in a change of 0.23 eV, against a bar of 0.40 and 0.20 for predicting no change, though it beat that against devices"}}, "limits": "This is an ideal, clean and static contact to an undoped sheet, unlike a metal that is evaporated straight onto one. The free sheet's edges are moved rigidly, which leaves out the contact's screening of the gap and the mixing of their states. Barriers read from transistors can be far lower. Only pure Fe, Co and Ni have spin, and no charge density wave is looked for, though a contact's free top layer can relax into one. The sheet can shift one thin slab's work function by up to about 0.3 eV.", "caution": "Some of these results are doubtful; see the notes after them.", "definitions": "The electron barrier is the sheet's conduction edge less the Fermi level, and the hole barrier the Fermi level less its valence edge. The spacing is between the two facing planes of atoms. The work of separation parts the two without letting either relax.", "free_sheet": {"structure": "2H", "lattice_A": [3.17, 3.17], "ionisation_energy_eV": 5.89, "electron_affinity_eV": 3.823}, "values": {"electron_barrier_eV": 0.838, "hole_barrier_eV": 1.229, "work_function_of_slab_underside_eV": 4.57, "vacuum_level_change_on_adding_sheet_eV": -0.014, "rigid_work_of_separation_J_per_m2": 2.665, "spacing_between_outer_planes_A": 1.801}, "cells": [{"contact_thickness": "4 planes", "contact_strains": [-0.005, -0.005], "area_A2": 8.7, "weight": 0.5, "values": {"electron_barrier_eV": 0.838, "hole_barrier_eV": 1.229, "work_function_of_slab_underside_eV": 4.56, "vacuum_level_change_on_adding_sheet_eV": -0.003, "rigid_work_of_separation_J_per_m2": 2.656, "spacing_between_outer_planes_A": 1.804}, "largest_force_eV_per_A": 0.023, "structure_from_learned_potential": {"cell_A": [[3.17, 0.0, 0.0], [-1.585, 2.745, 0.0], [0.0, 0.0, 26.509]], "symbols": ["W", "S", "S", "Hf", "Hf", "Hf", "Hf"], "positions_A": [[3.19, -0.018, 17.968], [3.191, 1.813, 19.509], [3.19, 1.814, 16.328], [0.023, -0.012, 14.543], [0.0, 1.83, 12.027], [0.0, 0.0, 9.431], [0.0, 1.83, 7.0]]}, "structure_after_dft": {"cell_A": [[3.17, 0.0, 0.0], [-1.585, 2.745, 0.0], [0.0, 0.0, 26.509]], "symbols": ["W", "S", "S", "Hf", "Hf", "Hf", "Hf"], "positions_A": [[3.17, -0.0, 18.005], [3.17, 1.83, 19.547], [3.169, 1.829, 16.311], [-0.001, -0.002, 14.506], [0.0, 1.83, 12.018], [0.0, 0.0, 9.39], [0.0, 1.83, 7.026]]}}, {"contact_thickness": "5 planes", "contact_strains": [-0.005, -0.005], "area_A2": 8.7, "weight": 0.5, "values": {"electron_barrier_eV": 0.838, "hole_barrier_eV": 1.228, "work_function_of_slab_underside_eV": 4.579, "vacuum_level_change_on_adding_sheet_eV": -0.026, "rigid_work_of_separation_J_per_m2": 2.673, "spacing_between_outer_planes_A": 1.798}, "largest_force_eV_per_A": 0.023, "structure_from_learned_potential": {"cell_A": [[3.17, 0.0, 0.0], [-1.585, 2.745, 0.0], [0.0, 0.0, 29.051]], "symbols": ["W", "S", "S", "Hf", "Hf", "Hf", "Hf", "Hf"], "positions_A": [[0.024, -0.017, 20.509], [0.026, 1.814, 22.051], [0.022, 1.816, 18.87], [0.025, -0.011, 17.086], [0.0, 1.83, 14.559], [0.0, 0.0, 12.017], [0.0, 1.83, 9.433], [0.0, 0.0, 7.0]]}, "structure_after_dft": {"cell_A": [[3.17, 0.0, 0.0], [-1.585, 2.745, 0.0], [0.0, 0.0, 29.051]], "symbols": ["W", "S", "S", "Hf", "Hf", "Hf", "Hf", "Hf"], "positions_A": [[-0.0, 0.0, 20.53], [-0.001, 1.83, 22.072], [-0.001, 1.83, 18.84], [-0.002, -0.002, 17.042], [0.0, 1.83, 14.532], [0.0, 0.0, 12.011], [0.0, 1.83, 9.434], [0.0, 0.0, 7.061]]}}], "notes_on_the_results": {"notes": ["the sheet is bound by over 2 J/m², so mixed states probably fill its gap, and the barriers only say where the free sheet's edges would lie"]}, "run_times": ["starting structure from the learned potential PET-MAD, 2 runs (7 to 8 atoms): 15 to 24 s each on 16 vCPUs (AMD EPYC, Intel Xeon).", "r²SCAN+rVV10 relaxation in our DFT code, 2 runs (7 to 8 atoms): 25 s each on 16 vCPUs (AMD EPYC).", "r²SCAN+rVV10 single point in our DFT code, 2 runs (7 to 8 atoms): 23 to 26 s each on 16 vCPUs (AMD EPYC).", "r²SCAN+rVV10 single points on the whole and its two parts in our DFT code, 2 runs (7 to 8 atoms): 24 to 35 s each on 16 vCPUs (AMD EPYC)."]}